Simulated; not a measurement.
{"formula": "PrCo2B2C", "space_group": "I4/mmm", "property": "magnetic ground state among collinear orders", "method": {"name": "r²SCAN", "program": "our DFT code", "known_error": "On metals of V to Ni other than oxides and halides in our tests, it told rightly whether a magnet has a net moment or is an antiferromagnet in 82 of 96, made strong magnets' net moments 14% too large on average, and gave moments to 13 of 22 that have no magnetic order. Its competing phases and elements may have used one too. Put on one zero, their energies agreed within 0.13 meV per atom in nine of ten, but about one magnetic run in fifty ended in another state."}, "notes": ["The moments are spins alone, and a site's is that within a sphere whose radius is about 0.4 of its atom's shortest bond.", "Pr is calculated as trivalent, with its 4f electrons held in the core, so their moment and levels are left out. Its PAW file is pslibrary's, regenerated with an added f projector that was set by agreement with VASP.", "r²SCAN puts the magnetic metals Cr, Fe and Co too low in energy beside many of their compounds, so one that has been made can seem unstable, most of all where that element is among its competing phases.", "r²SCAN can give a metal moments that are too large, or that the real one lacks, and can choose the wrong order."], "caution": "Some of these results are doubtful; see the notes after them.", "values": {"magnetic_order_without_4f_moments": "antiferromagnetic", "kind_of_order_is_decided_in_this_method": true, "net_moment_without_4f_moments_μB_per_formula_unit": 0.0, "site_moments_without_4f_moments_μB": {"Co": [1.2, -1.2], "B": [0.05, -0.05]}, "list_of_orders": [{"order": "the ground state's order (spins opposed in none of the Co–Co pairs at 2.59 Å and 1/3 at 5.17 Å)", "energy_meV_per_magnetic_atom": -64}, {"order": "spins opposed in half of the Co–Co pairs at 2.59 Å and none at 5.17 Å (0.7 μB on Co)", "energy_meV_per_magnetic_atom": -10.7}, {"order": "spins opposed in half of the Co–Co pairs at 2.59 Å and 1/3 at 5.17 Å (0.6 μB on Co)", "energy_meV_per_magnetic_atom": -3.3}, {"order": "parallel spins (0.6 μB on Co)", "energy_meV_per_magnetic_atom": 0}]}, "structure": {"cell": {"a": 3.657, "c": 10.328}, "sites": [["Pr", "2a", 0, 0, 0], ["Co", "4d", 0, 0.5, 0.25], ["B", "4e", 0, 0, 0.3542], ["C", "2b", 0, 0, 0.5]], "relaxed_in": "r²SCAN", "starting_structure": "a calculated one from the Materials Project"}, "measured": ["The measured magnetic order of its Pr atoms is antiferromagnetic (quoted by Falconi et al., arXiv:1009.4437, 2010). The calculation holds the 4f electrons of Pr in the core, and so leaves out their moments.", "A real order can be non-collinear, or repeat over a longer distance than any of the few arrangements that are calculated."], "ground_state": {"method": "r²SCAN", "program": "our DFT code", "energy_above_hull_meV_per_atom": 86}, "notes_on_the_results": {"notes": ["By their coarse meshes of k-points, the list's energies can be several meV off.", "Spins are parallel out to 3.66 Å, and opposed in 1/3 of the Co–Co pairs at 5.17 Å and in half at 5.78 Å. The spins form alternating (001) layers, 5.2 Å apart.", "This is the lowest state found from 16 collinear starts. The list's distances and energies, per Co, are from rougher runs with fewer k-points, on one structure close to the final one. With the two compared states relaxed and with the full k-points, this state lies 47 meV per Co below parallel spins."]}}